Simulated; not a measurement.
{"formula": "C4H8Cd3N6O10S2", "space_group": "P2_1/c", "property": "Bader charges", "method": {"name": "r²SCAN+rVV10, with Bader's analysis of the density", "program": "our DFT code", "known_error": "In our tests on over 100 crystals, our DFT code's and VASP's mean charges of an element differed by 0.01 e in the median, and by about 0.3 e at most, in perchlorates, where our DFT code's match a calculation with all the electrons."}, "notes": ["Sites are numbered by element in the order of the structure's list, and are given only where an element's atoms differ by 0.05 e or more.", "A Bader charge is not an oxidation state: in a salt it's usually smaller, and in an alloy it also counts how the atoms share the space.", "Our own script averages the atoms' charges, and gives any maximum of the density on a bond between two like atoms of a non-metal or metalloid to those atoms.", "The remaining notes are on the crystal's structure and ground state.", "The gap in r²SCAN+rVV10 is typically 20 to 30% too narrow, by our tests."], "structure": {"cell": {"a": 9.725, "b": 6.344, "c": 12.956, "beta": 110.2}, "sites": [["Cd", "2a", 0, 0, 0], ["Cd", "4e", 0.3541, 0.2513, 0.6986], ["C", "4e", 0.1705, 0.2023, 0.8523], ["C", "4e", 0.3892, 0.2475, 0.9587], ["O", "4e", 0.0791, 0.693, 0.9371], ["O", "4e", 0.1615, 0.5597, 0.6758], ["O", "4e", 0.2505, 0.5891, 0.1572], ["O", "4e", 0.284, 0.7315, 0.339], ["O", "4e", 0.4189, 0.6196, 0.7298], ["N", "4e", 0.1686, 0.1826, 0.953], ["N", "4e", 0.3058, 0.2435, 0.8519], ["N", "4e", 0.31, 0.2113, 0.0219], ["H", "4e", 0.0749, 0.1841, 0.7793], ["H", "4e", 0.1327, 0.6202, 1.0055], ["H", "4e", 0.1513, 0.7169, 0.9008], ["H", "4e", 0.5062, 0.2257, 0.4909], ["S", "4e", 0.2766, 0.7198, 0.7272]], "relaxed_in": "r²SCAN+rVV10", "starting_structure": "a measured one from the Crystallography Open Database"}, "values": {"mean_charges_e": {"Cd": 1.38, "C": 1.1, "O": -1.38, "N": -1.0, "H": 0.39, "S": 4.06}, "charges_of_unlike_sites_e": {"O1": -1.23, "O2": -1.42, "O3": -1.41, "O4": -1.42, "O5": -1.4, "N1": -0.83, "N2": -1.32, "N3": -0.84, "H1": 0.15, "H2": 0.63, "H3": 0.64, "H4": 0.15}, "mean_basin_volumes_Å3": {"Cd": 15.4, "C": 8.8, "O": 17.0, "N": 13.2, "H": 4.2, "S": 3.6}}, "ground_state": {"method": "r²SCAN+rVV10", "program": "our DFT code", "energy_above_hull_meV_per_atom": 163, "magnetic_order": "none"}, "run_times": {"this_property": ["Our DFT code, r²SCAN+rVV10 single point with Bader charges (66 atoms, 50 k-points): 68 s on 16 vCPUs (AMD EPYC)."]}}